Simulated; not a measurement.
{"formula": "Sr2La2O5", "space_group": "Cmce", "property": "phonon spectrum", "method": {"name": "harmonic phonons by finite displacements in r²SCAN", "program": "The DFT code for the forces and phonopy 4.13 for the interpolation, with our own scripts for the force constants and sums", "known_error": "In our tests of r²SCAN on insulators without moments, the highest optical frequency at Γ, without any longitudinal shift, was typically 1.3% from the measured one (91 crystals) and the entropy at 298 K 1.2% (62), with nine in ten within about 6 and 4%, but one soft polar mode was 30% too low."}, "notes": ["The force constants are from frozen waves at 6 distinct wavevectors, on a superlattice that is at least 13 Å across.", "The LO–TO splitting is from Born charges and ε∞ found by perturbation theory with r²SCAN.", "The optical frequencies at Γ are without the shift of the longitudinal modes.", "The sums over the modes are given whether or not the crystal survives to each temperature, and leave out anharmonicity and thermal expansion.", "An instability between the calculated wavevectors could be missed, as could a weak one to a uniform strain.", "The Debye temperature is that of a Debye spectrum with the same mean frequency, and can lie far from the usual one, which rests on the sound waves.", "The dispersion's lines are in the reciprocal axes of the conventional cell, and run from Γ up to the wave that doubles the primitive cell. A point with * is interpolated, which is least sure for the lowest branches, and can make a real mode imaginary. At ζ = 0 the longitudinal modes have their shift for that direction.", "Wavevectors q are in the reciprocal axes of the conventional cell.", "The remaining notes are on the crystal's structure and ground state.", "The gap in r²SCAN is typically 20 to 30% too narrow, by our tests."], "values": {"has_imaginary_modes": false, "highest_frequency_cm-1": 553, "optical_frequencies_at_gamma_cm-1": [61, 73, 76, 91, 100, 103, 105, 106, 120, 128, 132, 140, 141, 148, 148, 152, 153, 161, 168, 176, 177, 181, 183, 187, 195, 206, 212, 219, 223, 231, 252, 262, 268, 269, 290, 297, 301, 311, 324, 348, 350, 354, 376, 376, 380, 442, 456, 488, 488, 501, 516], "highest_longitudinal_frequency_at_gamma_cm-1": 553, "frequencies_at_zone_boundary_cm-1": {"q = (1, 0, 0)": [44, 51, 62, 70, 79, 89, 89, 91, 106, 106, 127, 129, 132, 133, 134, 135, 138, 145, 149, 155, 163, 166, 176, 181, 188, 193, 194, 197, 199, 211, 212, 219, 234, 242, 256, 283, 291, 296, 297, 298, 308, 350, 352, 364, 369, 373, 387, 390, 449, 483, 494, 514, 527, 536], "q = (1/2, 1/2, 0)": [58, 58, 76, 76, 95, 95, 103, 103, 111, 111, 115, 115, 127, 127, 136, 136, 146, 146, 155, 155, 158, 158, 180, 180, 186, 186, 199, 199, 211, 211, 219, 219, 240, 240, 244, 244, 297, 297, 305, 305, 344, 344, 351, 351, 370, 370, 408, 408, 459, 459, 501, 501, 518, 518], "q = (0, 0, 1/2)": [60, 60, 67, 67, 86, 86, 98, 98, 108, 108, 112, 112, 126, 126, 133, 133, 143, 143, 165, 165, 165, 165, 178, 178, 192, 192, 192, 192, 210, 210, 231, 231, 238, 238, 264, 264, 274, 274, 315, 315, 331, 331, 362, 362, 375, 375, 418, 418, 446, 446, 490, 490, 527, 527], "q = (1, 0, 1/2)": [67, 67, 82, 82, 92, 92, 101, 101, 108, 108, 115, 115, 134, 134, 136, 136, 143, 143, 153, 153, 166, 166, 171, 171, 180, 180, 193, 193, 210, 210, 211, 211, 225, 225, 252, 252, 289, 289, 323, 323, 344, 344, 357, 357, 363, 363, 393, 393, 483, 483, 502, 502, 507, 507], "q = (1/2, 1/2, 1/2)": [73, 73, 79, 79, 90, 90, 97, 97, 117, 117, 118, 118, 123, 123, 126, 126, 154, 154, 161, 161, 162, 162, 167, 167, 179, 179, 196, 196, 206, 206, 223, 223, 225, 225, 250, 250, 288, 288, 330, 330, 340, 340, 352, 352, 382, 382, 422, 422, 442, 442, 464, 464, 538, 538]}, "dispersion_cm-1": {"(ζ, 0, 0)": {"ζ = 0": [0, 0, 0, 61, 73, 76, 91, 100, 103, 105, 106, 120, 128, 132, 140, 141, 148, 148, 152, 153, 161, 168, 176, 177, 181, 183, 195, 206, 212, 219, 222, 231, 252, 262, 268, 269, 273, 290, 297, 301, 311, 324, 350, 354, 376, 376, 380, 418, 456, 488, 488, 501, 516, 553], "ζ = 1/2*": [24, 38, 57, 67, 80, 91, 92, 95, 97, 104, 106, 127, 128, 131, 140, 140, 141, 145, 154, 156, 159, 163, 171, 183, 183, 185, 191, 206, 212, 212, 225, 232, 235, 242, 264, 274, 280, 300, 304, 304, 305, 322, 350, 361, 370, 375, 405, 408, 433, 486, 491, 511, 519, 548], "ζ = 1": [44, 51, 62, 70, 79, 89, 89, 91, 106, 106, 127, 129, 132, 133, 134, 135, 138, 145, 149, 155, 163, 166, 176, 181, 188, 193, 194, 197, 199, 211, 212, 219, 234, 242, 256, 283, 291, 296, 297, 298, 308, 350, 352, 364, 369, 373, 387, 390, 449, 483, 494, 514, 527, 536]}, "(0, ζ, 0)": {"ζ = 0": [0, 0, 0, 61, 73, 76, 91, 101, 103, 105, 106, 120, 128, 134, 140, 141, 148, 148, 152, 161, 168, 176, 177, 181, 183, 187, 195, 206, 212, 219, 223, 231, 250, 252, 268, 269, 290, 297, 297, 301, 324, 348, 350, 354, 376, 376, 380, 426, 442, 456, 488, 501, 516, 541], "ζ = 1/2*": [47, 59, 76, 80, 93, 94, 99, 104, 109, 112, 114, 118, 125, 131, 132, 134, 139, 146, 152, 160, 163, 163, 174, 182, 183, 193, 195, 204, 206, 212, 214, 225, 237, 238, 247, 252, 288, 296, 304, 310, 345, 354, 354, 356, 364, 372, 397, 407, 442, 488, 494, 499, 507, 527], "ζ = 1": [44, 51, 62, 70, 79, 89, 89, 91, 106, 106, 127, 129, 132, 133, 134, 135, 138, 145, 149, 155, 163, 166, 176, 181, 188, 193, 194, 197, 199, 211, 212, 219, 234, 242, 256, 283, 291, 296, 297, 298, 308, 350, 352, 364, 369, 373, 387, 390, 449, 483, 494, 514, 527, 536]}, "(0, 0, ζ)": {"ζ = 0": [0, 0, 0, 61, 73, 76, 91, 100, 105, 105, 106, 120, 128, 132, 140, 141, 148, 148, 153, 161, 167, 176, 177, 181, 183, 187, 194, 206, 212, 219, 223, 231, 252, 262, 268, 269, 271, 290, 297, 311, 324, 347, 348, 354, 376, 376, 380, 434, 442, 456, 488, 501, 516, 541], "ζ = 1/4*": [35, 36, 63, 71, 75, 77, 97, 98, 100, 100, 111, 124, 126, 127, 132, 137, 151, 153, 159, 161, 168, 168, 175, 175, 181, 188, 203, 206, 213, 214, 220, 228, 248, 249, 265, 270, 275, 279, 303, 315, 325, 343, 352, 360, 376, 377, 392, 431, 442, 453, 489, 497, 519, 537], "ζ = 1/2": [60, 60, 67, 67, 86, 86, 98, 98, 108, 108, 112, 112, 126, 126, 133, 133, 143, 143, 165, 165, 165, 165, 178, 178, 192, 192, 192, 192, 210, 210, 231, 231, 238, 238, 264, 264, 274, 274, 315, 315, 331, 331, 362, 362, 375, 375, 418, 418, 446, 446, 490, 490, 527, 527]}}, "density_of_states": {"bin_width_cm-1": 40, "percent_of_modes": [0, 7, 14, 16, 14, 12, 4, 6, 7, 6, 3, 4, 4, 3]}, "mean_frequency_cm-1": 233, "mean_frequency_by_element_cm-1": {"Sr": 137, "La": 141, "O": 309}, "debye_temperature_of_the_mean_frequency_K": 447, "widest_gap_cm-1": 0, "zero_point_energy_meV_per_atom": 43.4, "vibrational_free_energy_meV_per_atom": {"50 K": 43, "100 K": 40, "200 K": 26, "298 K": 2, "600 K": -113, "1000 K": -324}, "vibrational_entropy_J_per_K_mol_atoms": {"50 K": 2.3, "100 K": 8.3, "200 K": 19.4, "298 K": 27.7, "600 K": 44.0, "1000 K": 56.5}, "isochoric_heat_capacity_J_per_K_mol_atoms": {"50 K": 5.2, "100 K": 12.3, "200 K": 19.4, "298 K": 22.0, "600 K": 24.1, "1000 K": 24.6}, "isochoric_specific_heat_at_298_K_J_per_g_K": 0.371, "mean_on_site_force_constant_N_per_m": {"Sr": 115, "La": 205, "O": 103}, "rms_displacement_along_one_axis_at_298_K_Å": {"Sr": 0.088, "La": 0.073, "O": 0.1}, "rms_displacement_along_one_axis_at_0_K_Å": {"Sr": 0.041, "La": 0.033, "O": 0.064}, "rms_displacement_by_axis_at_298_K_Å": {"Sr": {"a": 0.072, "b": 0.095, "c": 0.097}, "La": {"a": 0.081, "b": 0.069, "c": 0.067}, "O": {"a": 0.093, "b": 0.106, "c": 0.101}}}, "structure": {"cell": {"a": 12.277, "b": 6.821, "c": 6.858}, "sites": [["Sr", "8d", 0.2063, 0, 0], ["La", "8f", 0, 0.1673, 0.667], ["O", "4a", 0, 0, 0], ["O", "16g", 0.13, 0.1585, 0.3481]], "relaxed_in": "r²SCAN", "starting_structure": "a calculated one from the Alexandria database"}, "ground_state": {"method": "r²SCAN", "program": "dft", "energy_above_hull_meV_per_atom": 60, "magnetic_order": "none"}, "notes_on_the_results": {"notes": ["The zone's boundary is listed only where a wave doubles the cell. The softest mode there has 57% of its kinetic energy on La, 21% on Sr and 21% on O. O moves furthest.", "The spectrum has no gap wider than 6 cm⁻¹."]}, "run_times": {"this_property": ["r²SCAN single point, 19 runs (18 atoms, 48 k-points): 18 to 43 s each on 4 vCPUs (AMD EPYC), summing to 11 min.", "r²SCAN single point, 54 runs (36 atoms, 24 k-points): 15 to 40 s each on 16 vCPUs, summing to 21 min.", "r²SCAN DFPT permittivity and Born charges with their ground state (18 atoms, 36 k-points, further k-points of its own for the field's response): 14 s on 16 vCPUs (AMD EPYC).", "phonopy, phonon spectrum and thermal properties from given force constants (18 atoms): 5 s on 4 vCPUs (AMD EPYC).", "phonopy, phonon density of states from given force constants (18 atoms): 3 s on 4 vCPUs (AMD EPYC).", "phonopy, phonon dispersion from given force constants (18 atoms): 2 s on 4 vCPUs (AMD EPYC).", "Together these used 6.5 vCPU-hours."]}}